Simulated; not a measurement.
{"formula": "SrSiO3", "space_group": "Pm-3m", "property": "effective masses", "method": {"name": "r²SCAN without spin–orbit coupling or phonons, as the bare bands' conductivity masses, averaged over each edge's carriers at 300 K", "program": "The DFT code and BoltzTraP2 26.3.1", "known_error": "In our tests against HSE06 with spin–orbit coupling, r²SCAN's mean masses were 8% off for the electrons of 12 semiconductors and 13% off for the holes of nine, which were mostly too light."}, "notes": ["The distance to the next band is the least at one k-point, among the states within 0.1 eV of the edge.", "The remaining notes are on the crystal's structure and ground state.", "The gap in r²SCAN is typically 20 to 30% too narrow, by our tests."], "caution": "The crystal's structure or ground state is in some doubt; see the notes after the results.", "structure": {"cell": {"a": 3.658}, "sites": [["Sr", "1a", 0, 0, 0], ["Si", "1b", 0.5, 0.5, 0.5], ["O", "3c", 0, 0.5, 0.5]], "relaxed_in": "r²SCAN", "starting_structure": "a guess, made by putting other elements into a known structure and scaling its cell"}, "values": {"electron_mass_mₑ": 0.34, "electron_density_of_states_mass_mₑ": 0.34, "effective_density_of_conduction_states_at_300_K_per_cm3": 5e+18, "conduction_bottom_at": "Γ", "distance_to_the_next_conduction_band_eV": 2.62, "hole_mass_mₑ": 1.6, "hole_density_of_states_mass_mₑ": 4.3, "effective_density_of_valence_states_at_300_K_per_cm3": 2.2e+20, "valence_top_at": "R", "distance_to_the_next_valence_band_eV": 0.0}, "ground_state": {"method": "r²SCAN", "program": "dft", "energy_above_hull_meV_per_atom": 278, "magnetic_order": "none"}, "notes_on_the_results": {"notes": ["Three bands meet at the valence top, to within 5 meV.", "The remaining notes are on the crystal's structure and ground state.", "The crystal's relaxation began in space group Pnma with 20 atoms in the primitive cell, and ended within 0.03 Å of the higher symmetry of space group Pm-3m.", "The crystal lies 278 meV per atom above another structure of this formula, a measured one (COD 2006166) in space group C2/c."]}, "run_times": {"this_property": ["r²SCAN single point with band energies, 7 runs (5 atoms, 256 k-points): from 4 s (bands at 1 k-point) to 7 s (bands at 320 k-points) on 4 vCPUs (AMD EPYC), summing to 40 s.", "BoltzTraP2, band interpolation and Boltzmann transport (5 atoms, 4 bands, 291 irreducible k-points): 42 s on 4 vCPUs (Intel Xeon).", "Together these used 5.5 vCPU-minutes."]}}